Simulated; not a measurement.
{"material": "amorphous Ga₂₁Te₇₉", "family": "infrared chalcogenide glasses", "design": {"base": "Te", "second": "Ga", "second_percent": 21, "third": null, "third_percent": 0, "fourth": null, "fourth_percent": 0}, "nominal_atomic_percent": {"Ga": 21.0, "Te": 79.0}, "method": "One cell of this glass. A learned potential (a NEP) made a melt of about 100 atoms at 1400 K. The DFT code then cooled it on r²SCAN+rVV10's own forces, from 1200 to 300 K at 14 K/ps under 0.3 GPa, at Γ, with large-core PAW datasets, a cutoff of 300 eV, a smearing of 0.15 eV, steps of 12 fs and a loose convergence of the electrons. It then relaxed the atoms and the volume at 0 K, with its usual datasets. One cell's values scatter about the glass's. The load was chosen to bring six trial glasses near their measured densities when a learned potential cooled them. So fast a quench leaves more disorder than a real glass has, and the composition may really crystallise or unmix. The DFT code calculated the cells in r²SCAN+rVV10 at Γ, without spin. A cell counts as relaxed if no force is over 0.15 eV/Å. A learned potential proposes how the ions follow a strain or a field, and directions in which it slides are pinned. That can leave one cell's modulus a fifth too high. The moduli are Voigt's averages, an upper bound. Neighbours are counted within 0.4 Å of the sum of their covalent radii but not across four-membered rings, and their means are over the atoms. The mean bond length averages each kind of bond's median. The formation energy is from the elements' crystals, in the same build and at the same cutoff but on their own k-meshes, with no correction. The electrons' responses are plain r²SCAN's. ε∞ and the Born charges are by perturbation theory, on a shifted 2×2×2 mesh. The spectrum is the DFT code's, of independent electrons on a 2×2×2 mesh, with the empty bands raised by HSE06's shift. Tauc's line is fitted where α is 100,000 to 400,000 per cm. The index is at 1550 nm, from that spectrum alone. The index leaves out the defects' absorption, below the Tauc gap or under 0.25 eV in r²SCAN. From that cut up to the foot of the range of Tauc's fit, or to 0.2 eV above the cut if that is higher, ε₂ is capped by a curve of Tauc's form, (1 − cut/E)², which is scaled to meet the spectrum there, so that ε₂ falls to zero with no step. That shape is a choice. The cut, and the share of ε₂ that the cap keeps, are the whole glass's. A nearly gapless cell's index can be a fifth from the others'.", "check_against_measurements": "None of these values has been checked against measurements.", "atoms_in_the_cell": {"Ga": 20, "Te": 77}, "density_g_per_cm3": 5.441, "youngs_modulus_gpa": null, "mean_coordination": 2.825, "mean_bond_length_angstrom": 2.735, "formation_energy_ev_per_atom": -0.1, "static_dielectric_constant": 28.005, "refractive_index": 3.911, "tauc_gap_ev": 0.84, "bulk_modulus_gpa": null, "shear_modulus_gpa": null, "electronic_dielectric_constant": 13.782, "hse06_gap_between_levels_at_gamma_ev": 1.078, "failures": [], "structure_relaxed_by_dft": {"cubic_cell_side_angstrom": 15.072, "positions_angstrom": {"Ga": [[9.248, 12.854, 1.941], [0.54, 7.028, 15.057], [6.535, 9.557, 8.752], [11.61, 12.453, 4.83], [4.442, 4.286, 9.111], [8.68, 0.848, 0.322], [13.166, 0.586, 6.295], [5.574, 11.779, 9.106], [0.502, 13.878, 12.981], [6.962, 4.858, 2.567], [9.835, 4.213, 1.007], [12.581, 4.45, 5.904], [13.075, 14.671, 9.805], [4.402, 9.828, 2.789], [10.913, 11.281, 9.048], [12.992, 5.314, 12.379], [13.156, 11.803, 11.812], [9.912, 9.496, 6.198], [6.357, 8.011, 5.177], [3.424, 10.014, 6.837]], "Te": [[5.693, 1.39, 6.406], [1.461, 14.983, 0.043], [3.845, 6.052, 1.041], [3.133, 11.785, 1.571], [1.966, 12.743, 3.988], [2.851, 2.013, 11.809], [14.379, 7.539, 12.797], [9.766, 4.996, 9.27], [0.185, 3.376, 2.289], [4.429, 13.145, 12.909], [14.385, 7.463, 2.185], [8.028, 7.952, 7.205], [7.041, 13.165, 3.382], [14.305, 3.217, 13.249], [13.464, 12.067, 9.199], [1.431, 4.424, 14.951], [14.606, 6.044, 5.801], [11.329, 8.742, 9.642], [12.054, 3.437, 8.462], [7.35, 9.178, 11.273], [12.979, 2.361, 4.359], [4.418, 1.703, 9.496], [5.693, 12.755, 0.263], [6.198, 4.903, 7.32], [14.605, 1.196, 8.403], [7.682, 7.447, 2.921], [6.913, 2.136, 13.811], [1.379, 9.586, 5.307], [10.124, 10.399, 1.505], [10.576, 6.036, 5.216], [1.299, 3.928, 6.037], [1.908, 0.469, 3.876], [4.681, 3.921, 3.419], [14.293, 11.94, 2.027], [6.931, 13.902, 9.739], [6.961, 14.061, 6.944], [0.743, 3.919, 10.647], [4.436, 6.262, 5.519], [4.777, 5.112, 11.644], [2.941, 0.943, 6.387], [9.213, 3.855, 3.582], [12.091, 8.166, 6.836], [1.96, 14.39, 10.857], [11.395, 9.856, 3.917], [9.357, 12.045, 11.035], [2.089, 5.23, 8.378], [13.129, 5.091, 1.655], [13.488, 5.581, 9.769], [12.973, 14.418, 12.482], [6.452, 9.299, 1.226], [10.605, 1.085, 6.874], [12.546, 11.005, 0.115], [2.031, 6.484, 12.047], [7.903, 2.966, 9.64], [4.128, 8.415, 8.798], [9.74, 12.033, 6.802], [5.067, 1.57, 1.716], [9.017, 1.811, 11.894], [4.315, 10.665, 11.365], [0.362, 11.213, 13.046], [10.561, 6.632, 0.287], [10.492, 15.036, 9.398], [3.282, 12.439, 7.889], [2.674, 7.908, 3.349], [5.51, 10.482, 5.109], [7.489, 0.839, 2.824], [2.887, 8.151, 14.394], [10.989, 14.315, 3.129], [11.111, 10.175, 12.306], [1.768, 11.449, 10.234], [13.873, 13.192, 5.826], [14.193, 14.664, 1.497], [8.633, 13.465, 14.518], [7.223, 6.423, 11.229], [7.405, 4.682, 14.98], [10.471, 5.751, 12.715], [10.959, 2.053, 0.119]]}}, "notes_on_the_results": {"why_null": "Values of youngs_modulus_gpa, bulk_modulus_gpa and shear_modulus_gpa that aren't known to be sound are left out."}, "run_times": ["melt and quench on a learned NEP in LAMMPS, and an anneal on PET-MAD-S 1.6, of which only 4 hot melts are used here, 6 runs (97 to 104 atoms): 802 to 1,197 s each on 4 vCPUs (AMD EPYC).", "r²SCAN+rVV10 dynamics in the DFT code, for one of a quench's four stages, 16 runs (97 to 104 atoms): 160 to 202 s each on one H100.", "r²SCAN+rVV10 relaxation, 4 runs (97 to 104 atoms): 118 to 466 s each on 8 vCPUs (AMD EPYC, Intel Xeon).", "r²SCAN optical spectrum and HSE06 levels in the DFT code, 4 runs (97 to 104 atoms): 131 to 295 s each on 16 vCPUs (AMD EPYC, Intel Xeon).", "r²SCAN+rVV10 elastic constants in the DFT code, with the ions' moves proposed by the learned potential PET-MAD-S 1.6, 4 runs (97 to 104 atoms): 211 to 283 s each on 16 vCPUs (AMD EPYC, Intel Xeon).", "r²SCAN response to a field in the DFT code, 3 runs (97 to 104 atoms): 24 to 29 s each on one H100.", "r²SCAN+rVV10 force constants in the DFT code, along moves proposed by the learned potential PET-MAD-S 1.6, 3 runs (97 to 104 atoms): 123 to 371 s each on 16 vCPUs (AMD EPYC, Intel Xeon)."]}